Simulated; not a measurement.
{"formula": "Ba6Co2ON6", "space_group": "R-3", "property": "Bader charges", "method": {"name": "r²SCAN, with Bader's analysis of the density", "program": "our DFT code", "known_error": "In our tests on over 100 crystals, our DFT code's and VASP's mean charges of an element differed by 0.01 e in the median, and by about 0.3 e at most, in perchlorates, where our DFT code's match a calculation with all the electrons."}, "notes": ["A Bader charge is not an oxidation state: in a salt it's usually smaller, and in an alloy it also counts how the atoms share the space.", "Our own script averages the atoms' charges, and gives any maximum of the density on a bond between two like atoms of a non-metal or metalloid to those atoms.", "Electrons between the atoms, as in an electride, count as an atom's unless the density has a maximum there.", "The remaining notes are on the crystal's structure and ground state.", "r²SCAN can give a metal moments that are too large, or that the real one lacks, and can choose the wrong order."], "caution": "The crystal's structure or ground state is in some doubt; see the notes after the results.", "values": {"mean_charges_e": {"Ba": 1.37, "Co": 0.87, "O": -1.44, "N": -1.4}, "mean_basin_volumes_Å3": {"Ba": 26.5, "Co": 14.6, "O": 15.4, "N": 17.5}, "electrons_outside_the_atoms_per_formula_unit": 0.16}, "structure": {"cell": {"a": 7.941, "c": 17.164}, "sites": [["Ba", "18f", 0.0173, 0.4169, 0.7491], ["Co", "6c", 0, 0, 0.248], ["O", "3a", 0, 0, 0], ["N", "18f", 0.0059, 0.219, 0.247]], "relaxed_in": "r²SCAN", "starting_structure": "a calculated one from the Open Quantum Materials Database"}, "ground_state": {"method": "r²SCAN", "program": "our DFT code", "energy_above_hull_meV_per_atom": 35, "magnetic_order": "ferromagnetic", "kind_of_order_is_decided_in_this_method": false}, "notes_on_the_results": {"notes": ["The density has maxima away from the nuclei, whose 0.16 electrons per formula unit belong to no atom.", "The remaining notes are on the crystal's structure and ground state.", "The magnetic order is undecided, since the lowest states are too close to rank with confidence.", "A distortion to a lower symmetry strains the crystal by up to 0.5% and shifts atoms by up to 0.03 Å, which is averaged out in the structure that is given.", "The ground state's Fermi level lies about 0.9 eV above a gap of about 0.4 eV, with 2 electrons between them for every 15 atoms.", "Without a U, r²SCAN may turn an insulating nitride with moments into a metal: in our tests HSE06 opened a gap of over 0.3 eV in 12 of 40 such metals."]}, "run_times": {"this_property": ["Our DFT code, r²SCAN single point with Bader charges (15 atoms, 7×7×7 k-mesh, spin-polarised): 2.1 min on 16 vCPUs (AMD EPYC)."]}}